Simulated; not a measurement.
{"formula": "Y4MgRu2Cu", "space_group": "R-3m", "property": "electric field gradients and quadrupole couplings", "method": {"name": "r²SCAN", "program": "dft", "known_error": "In our tests on 74 crystals, 83 quadrupole couplings of various elements lay typically 10% from the measured ones, and within 25% four times in five, though small ones can be far off."}, "notes": ["The gradients are for atoms at rest. Vzz is the tensor's principal value of largest size. A coupling is the size of eQVzz/h, for the isotope's tabulated quadrupole moment Q (Stone, IAEA, INDC(NDS)-0833, 2021). A site's number counts its element's sites in the structure's order."], "caution": "Some of these results are doubtful; see the notes after them.", "structure": {"cell": {"a": 4.928, "c": 24.198}, "sites": [["Y", "6c", 0, 0, 0.1289], ["Y", "6c", 0, 0, 0.3796], ["Mg", "3a", 0, 0, 0], ["Ru", "6c", 0, 0, 0.252], ["Cu", "3b", 0, 0, 0.5]], "relaxed_in": "r²SCAN", "starting_structure": "a calculated one from the Alexandria database"}, "values": {"sites": {"Y1": {"Vzz_1e21_V_per_m2": 0.66, "asymmetry": 0.0}, "Y2": {"Vzz_1e21_V_per_m2": -1.07, "asymmetry": 0.0}, "Mg": {"Vzz_1e21_V_per_m2": -0.3, "asymmetry": 0.0, "isotope": "25Mg", "quadrupole_coupling_size_MHz": 1.44, "highest_NQR_line_MHz": 0.431}, "Ru": {"Vzz_1e21_V_per_m2": -0.64, "asymmetry": 0.0, "isotope": "101Ru", "quadrupole_coupling_size_MHz": 7.09, "highest_NQR_line_MHz": 2.13}, "Cu": {"Vzz_1e21_V_per_m2": 0.81, "asymmetry": 0.0, "Vzz_axis": "along c (towards a neighbouring Y)", "isotope": "63Cu", "quadrupole_coupling_size_MHz": 4.31, "highest_NQR_line_MHz": 2.15}}}, "ground_state": {"method": "r²SCAN", "program": "dft", "energy_above_hull_meV_per_atom": 50, "magnetic_order": "none"}, "notes_on_the_results": {"notes": ["By Löwdin's projections, Cu's d orbitals hold 9.71 electrons, and dxy + dx²−y² − (dxz + dyz)/2 − dz² is 0.00, with z along the axis of Vzz. These counts move charge from anions to cations, so they compare only between sites with like neighbours, and to about 0.03 electron. A positive imbalance makes Vzz more positive, but uneven p orbitals, which aren't counted, often outweigh it.", "At Y1, Y2, Mg and Ru, a coarser mesh of k-points may change the gradient by up to a quarter, or by 0.04 × 10²¹ V/m² where it is small."]}, "run_times": {"this_property": ["r²SCAN single point with electric field gradients, 2 runs (8 atoms): 9 s (1,323 k-points) and 18 s (2,704 k-points) on 16 vCPUs (AMD EPYC).", "r²SCAN single point (8 atoms, 500 k-points): 21 s on 4 vCPUs (AMD EPYC).", "Together these used 8.6 vCPU-minutes."]}}